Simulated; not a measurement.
{"formula": "TaC", "space_group": "Fm-3m", "property": "phonon-limited electrical resistivity", "method": {"name": "Harmonic phonons and their coupling to the electrons by linear response in r²SCAN, without spin–orbit coupling, and then the Boltzmann equation, whose result our own script scales to the converged plasma energy", "program": "dft", "known_error": "In our tests it gave 0.35 to 1.6 times the measured resistivities of 37 compounds, and typically 0.85 times."}, "notes": ["The mesh of phonons stands for a supercell 16 Å wide. The electrons' smearing of 0.4 eV, with which the phonons were calculated, can hide a weak charge-density wave.", "The wire is a square one, whose walls scatter every electron diffusely.", "Spin–orbit coupling is left out, which may matter with Ta.", "In our tests on 20 superconductors, λ in r²SCAN was typically 1.5 times the value inferred from experiment."], "caution": "Some of these results are doubtful; see the notes after them.", "structure": {"cell": {"a": 4.462}, "sites": [["Ta", "4a", 0, 0, 0], ["C", "4b", 0.5, 0.5, 0.5]], "relaxed_in": "r²SCAN", "starting_structure": "a measured one from the Crystallography Open Database"}, "values": {"resistivity_300K_microohm_cm": 19, "resistivity_rise_300K_percent_per_K": 0.39, "resistivity_77K_microohm_cm": 3.2, "resistivity_of_8nm_wire_along_best_of_three_axes_300K_microohm_cm": 24, "current_weighted_mean_free_path_300K_nm": 3.7, "drude_lifetime_300K_fs": 3.6, "electronic_thermal_conductivity_by_wiedemann_franz_300K_W_per_m_K": 38, "plasma_energy_eV": 8.4, "root_mean_square_fermi_speed_1e6_m_per_s": 1.01, "states_of_both_spins_at_fermi_level_per_eV_per_atom": 0.3, "electron_phonon_coupling_lambda": 0.96, "transport_electron_phonon_coupling": 1.31, "phonon_energy_below_which_half_of_the_transport_coupling_lies_meV": 14}, "measured": ["The measured resistivity is 25 μΩ cm, at an unstated temperature, on a bulk sample (quoted by Magnuson et al., arXiv:2112.14099, 2021).", "A measured resistivity includes scattering by defects, and in a magnet by spins.", "Measured: electron–phonon coupling constant 0.62.", "Measured: electron–phonon coupling constant 0.65 (rock salt, powder, by McMillan's formula, specific heat and Tc with McMillan formula).", "Measured: plasma energy 7.9 eV (fit to optical phase data).", "Measured: resistivity 25 μΩ cm (295 K, handbook value).", "Measured: resistivity 30 μΩ cm (fcc, 293 K)."], "ground_state": {"method": "r²SCAN", "program": "dft", "energy_above_hull_meV_per_atom": 0, "magnetic_order": "none"}, "notes_on_the_results": {"notes": ["In μΩ cm, the resistivity is 1207 times the transport coupling, λ_tr, over the square of the plasma energy in eV, times 0.90 for how fully 300 K excites the phonons, and times 0.96 for the rest: the current favours the states that scatter least, and the bands change within kT of the Fermi level. The rise with temperature and the value at 77 K are by Ziman's formula, which at 77 K lay 10 to 80% above the full Boltzmann equation in our tests.", "The mean free path isn't scaled to the converged plasma energy, and its convergence with the mesh for the Fermi surface wasn't checked. With an eighth of the points on the mesh for the Fermi surface, the resistivity comes out 2% lower, and the wire's differs by 2%. The full mesh's density of states is within 3% of the converged one. The phonons' own mesh wasn't refined. The phonons were calculated directly at none of the wavevectors that would double the primitive cell, so an instability there could be missed."]}, "run_times": {"this_property": ["r²SCAN single point (2 atoms, 7×7×7 k-mesh): 1 s on 4 vCPUs (Intel Xeon).", "r²SCAN relaxation, 2 runs (2 atoms, 2 steps): 2 s (16×16×16 k-mesh) and 4 s (21×21×21 k-mesh) on 4 vCPUs (Intel Xeon).", "r²SCAN DFPT electron–phonon coupling with its ground state, Boltzmann resistivity and Eliashberg equations (2 atoms, 15×15×15 k-mesh, 5×5×5 q-mesh, 38×38×38 fine k- and q-mesh): 7.8 min on 16 vCPUs (AMD EPYC).", "Together these used 2.1 vCPU-hours."]}}